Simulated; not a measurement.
{"series": "The ions of Mo(EtCp)ₙH, in the gas", "what_changes": "the number of EtCp ligands, n", "about": "These values are gathered from the members' own records, and the series may have further members that aren't given here. A pair of members is compared in the methods that have both. The methods disagree on it if two put it in opposite orders, each by more than any stated margin, and it's otherwise too close to tell if one is within that margin. Signs are counted likewise. A percentage is null where the mean size is within the margin. Agreement between methods doesn't show that they're right.", "quantities": [{"quantity": "the vertical ionisation energy, in eV", "methods_and_checks": ["Single points in PySCF, in a triple-zeta basis with diffuse functions (quadruple zeta for CCSD(T)), on ωB97X-D3(BJ) structures, with a shared spin–orbit shift and, unless the value is vertical, zero-point energy. A member may never have been made. The check that follows covers only the members that are marked as within it. On 24 measured vertical ionisation energies of transition metals' compounds (d⁰ and d¹⁰ halides and oxides, metallocenes and two carbonyls), ωB97M-V is off by a mean of 0.22 eV (2.3%), which passes the limit of 5% that was set beforehand, as do its trends."], "members": [{"member": "MoH", "ωB97M-V": 7.49, "PBE0-D3(BJ)": 7.72, "r²SCAN-D4": 7.92, "B2GP-PLYP-D3(BJ)": 7.57, "CCSD(T)": 7.65}, {"member": "Mo(EtCp)2H", "ωB97M-V": 5.98, "PBE0-D3(BJ)": 5.91, "r²SCAN-D4": 5.94, "B2GP-PLYP-D3(BJ)": 6.03}], "agreement": {"margin": 0.05, "all methods": {"on_each_member's_sign": {"agree": 2, "disagree": 0}, "on_each_pair's_order": {"agree": 1, "disagree": 0}}, "PBE0-D3(BJ) against ωB97M-V": {"on_each_member's_sign": {"agree": 2, "disagree": 0}, "on_each_pair's_order": {"agree": 1, "disagree": 0}, "mean_difference": 0.08, "mean_absolute_difference_as_percent_of_the_mean_size": 2.2, "mean_absolute_difference_in_changes_between_members_as_percent_of_their_mean_size": 19.9}, "r²SCAN-D4 against ωB97M-V": {"on_each_member's_sign": {"agree": 2, "disagree": 0}, "on_each_pair's_order": {"agree": 1, "disagree": 0}, "mean_difference": 0.195, "mean_absolute_difference_as_percent_of_the_mean_size": 3.5, "mean_absolute_difference_in_changes_between_members_as_percent_of_their_mean_size": 31.1}, "B2GP-PLYP-D3(BJ) against ωB97M-V": {"on_each_member's_sign": {"agree": 2, "disagree": 0}, "on_each_pair's_order": {"agree": 1, "disagree": 0}, "mean_difference": 0.065, "mean_absolute_difference_as_percent_of_the_mean_size": 1.0, "mean_absolute_difference_in_changes_between_members_as_percent_of_their_mean_size": 2.0}}}, {"quantity": "the adiabatic ionisation energy, in eV", "methods_and_checks": ["Single points in PySCF, in a triple-zeta basis with diffuse functions (quadruple zeta for CCSD(T)), on ωB97X-D3(BJ) structures, with a shared spin–orbit shift and, unless the value is vertical, zero-point energy. A member may never have been made. Each ion has the lowest form that any start reached. Other isomers weren't searched for, and may lie lower. The check that follows covers only the members that are marked as within it. On 23 measured adiabatic ionisation energies of transition metals' compounds (small oxides, carbonyls, Cp compounds and three monofluorides), ωB97M-V is off by a mean of 0.22 eV (2.9%), which passes the limit of 5% that was set beforehand, as do its trends."], "members": [{"member": "MoH", "ωB97M-V": 7.48, "PBE0-D3(BJ)": 7.71, "r²SCAN-D4": 7.92, "B2GP-PLYP-D3(BJ)": 7.56, "CCSD(T)": 7.65}, {"member": "Mo(EtCp)2H", "note": "The methods disagree on the spin of Mo(EtCp)2H⁺: the singlet is lower in B2GP-PLYP-D3(BJ), by up to 0.21 eV. The relaxed Mo(EtCp)2H⁺ is taken as the triplet in every method.", "ωB97M-V": 5.81, "PBE0-D3(BJ)": 5.76, "r²SCAN-D4": 5.78, "B2GP-PLYP-D3(BJ)": 5.86}], "agreement": {"margin": 0.05, "all methods": {"on_each_member's_sign": {"agree": 2, "disagree": 0}, "on_each_pair's_order": {"agree": 1, "disagree": 0}}, "PBE0-D3(BJ) against ωB97M-V": {"on_each_member's_sign": {"agree": 2, "disagree": 0}, "on_each_pair's_order": {"agree": 1, "disagree": 0}, "mean_difference": 0.09, "mean_absolute_difference_as_percent_of_the_mean_size": 2.1, "mean_absolute_difference_in_changes_between_members_as_percent_of_their_mean_size": 16.8}, "r²SCAN-D4 against ωB97M-V": {"on_each_member's_sign": {"agree": 2, "disagree": 0}, "on_each_pair's_order": {"agree": 1, "disagree": 0}, "mean_difference": 0.205, "mean_absolute_difference_as_percent_of_the_mean_size": 3.5, "mean_absolute_difference_in_changes_between_members_as_percent_of_their_mean_size": 28.1}, "B2GP-PLYP-D3(BJ) against ωB97M-V": {"on_each_member's_sign": {"agree": 2, "disagree": 0}, "on_each_pair's_order": {"agree": 1, "disagree": 0}, "mean_difference": 0.065, "mean_absolute_difference_as_percent_of_the_mean_size": 1.0, "mean_absolute_difference_in_changes_between_members_as_percent_of_their_mean_size": 1.8}}}, {"quantity": "the adiabatic electron affinity, in eV", "methods_and_checks": ["Single points in PySCF, in a triple-zeta basis with diffuse functions (quadruple zeta for CCSD(T)), on ωB97X-D3(BJ) structures, with a shared spin–orbit shift and, unless the value is vertical, zero-point energy. A member may never have been made. Each ion has the lowest form that any start reached. Other isomers weren't searched for, and may lie lower. The check that follows covers only the members that are marked as within it. On 36 measured adiabatic electron affinities of transition metals' compounds (mostly oxides and carbonyls, with only two halides), ωB97M-V is off by a mean of 0.20 eV (9.8%), which passes the limit of 12% that was set beforehand, as do its trends."], "members": [{"member": "MoH", "note": "The methods disagree on the spin of MoH⁻: the septet is lower in PBE0-D3(BJ) and r²SCAN-D4, by up to 0.05 eV. The relaxed MoH⁻ is taken as the quintet in every method. In the reference determinant of CCSD(T), MoH⁻ is a mixture of spins (⟨S²⟩ is 6.57, against 6.00 for a pure quintet), which makes CCSD(T) and B2GP-PLYP-D3(BJ) less sure.", "ωB97M-V": 0.53, "PBE0-D3(BJ)": 0.35, "r²SCAN-D4": 0.36, "B2GP-PLYP-D3(BJ)": 0.41, "CCSD(T)": 0.57}, {"member": "Mo(EtCp)2H", "ωB97M-V": 0.61, "PBE0-D3(BJ)": 0.6, "r²SCAN-D4": 0.66, "B2GP-PLYP-D3(BJ)": 0.85}], "agreement": {"margin": 0.05, "all methods": {"on_each_member's_sign": {"agree": 2, "disagree": 0}, "on_each_pair's_order": {"agree": 1, "disagree": 0}}, "PBE0-D3(BJ) against ωB97M-V": {"on_each_member's_sign": {"agree": 2, "disagree": 0}, "on_each_pair's_order": {"agree": 1, "disagree": 0}, "mean_difference": -0.095, "mean_absolute_difference_as_percent_of_the_mean_size": 16.7, "mean_absolute_difference_in_changes_between_members_as_percent_of_their_mean_size": 212.5}, "r²SCAN-D4 against ωB97M-V": {"on_each_member's_sign": {"agree": 2, "disagree": 0}, "on_each_pair's_order": {"agree": 1, "disagree": 0}, "mean_difference": -0.06, "mean_absolute_difference_as_percent_of_the_mean_size": 19.3, "mean_absolute_difference_in_changes_between_members_as_percent_of_their_mean_size": 275.0}, "B2GP-PLYP-D3(BJ) against ωB97M-V": {"on_each_member's_sign": {"agree": 2, "disagree": 0}, "on_each_pair's_order": {"agree": 1, "disagree": 0}, "mean_difference": 0.06, "mean_absolute_difference_as_percent_of_the_mean_size": 31.6, "mean_absolute_difference_in_changes_between_members_as_percent_of_their_mean_size": 450.0}}}, {"quantity": "the peak of the total cross section for ionisation by electrons, in Å²", "methods_and_checks": ["The binary-encounter-Bethe (BEB) model, on PySCF's Hartree–Fock orbitals with its threshold moved to DFT's ionisation energy, or on G₀W₀'s levels from ωB97X-D3(BJ). Both have core potentials beyond Ne. On 1 measured peak cross section of a transition metal's compound, BEB on Hartree–Fock's levels is off by 0.30 Å² (2.0%), but that is too few to judge."], "members": [{"member": "MoH", "BEB on Hartree–Fock's levels": 6.71, "BEB on G₀W₀'s levels": 7.72}, {"member": "Mo(EtCp)2H", "BEB on Hartree–Fock's levels": 38.1, "BEB on G₀W₀'s levels": 44.6}], "agreement": {"BEB on G₀W₀'s levels against BEB on Hartree–Fock's levels": {"on_each_member's_sign": {"agree": 2, "disagree": 0}, "on_each_pair's_order": {"agree": 1, "disagree": 0}, "mean_difference": 3.75, "mean_absolute_difference_as_percent_of_the_mean_size": 16.8, "mean_absolute_difference_in_changes_between_members_as_percent_of_their_mean_size": 17.5}}}, {"quantity": "the mean static electronic polarisability, in Å³", "methods_and_checks": ["ωB97M-V without its VV10 term, in PySCF, with all electrons in x2c-TZVPPall and diffuse functions. The polarisability is the electronic part alone, from the dipole in small static fields. The check that follows covers only the members that are marked as within it. On 16 measured polarisabilities (of hydrides, halides, three metallocenes and OsO4), ωB97M-V is off by a mean of 0.31 Å³ (3.6%), which passes the limit of 6% that was set beforehand, as do its trends."], "members": [{"member": "MoH", "ωB97M-V": 10.1}, {"member": "Mo(EtCp)2H", "ωB97M-V": 28.1}]}]}